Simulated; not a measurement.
{"formula": "BaGe4O9", "space_group": "P321", "property": "point defect", "of": {"defect": "O vacancy", "site": ["O", "6g", 0.2501, 0.5137, 0.3256]}, "method": {"name": "r²SCAN supercell at one k-point, searched from several starting structures in PBEsol, corrected for its size, and set against HSE06's band edges", "program": "VASP 6.6.1, with our DFT code for the band edges and the permittivity, and pydefect 0.10.1 for the correction", "known_error": "Seven anion vacancies' levels were 0.6 eV from measured ones on average; formation energies were 0.5 eV off for Schottky and Frenkel pairs, nearly all in halides, and a like calculation of neutral oxygen vacancies was 0.8 eV off."}, "notes": ["The remaining notes are on the crystal's structure and ground state.", "The gap in r²SCAN is typically 20 to 30% too narrow, by our tests."], "caution": "Some of these results are doubtful; see the notes after them.", "structure": {"cell": {"a": 11.649, "c": 4.755}, "sites": [["Ba", "3e", 0.332, 0, 0], ["Ge", "1a", 0, 0, 0], ["Ge", "2d", "1/3", "2/3", 0.1011], ["Ge", "3f", 0.821, 0, 0.5], ["Ge", "6g", 0.1498, 0.6625, 0.5916], ["O", "3f", 0.5179, 0, 0.5], ["O", "6g", 0.0636, 0.1519, 0.2352], ["O", "6g", 0.1115, 0.7868, 0.6916], ["O", "6g", 0.182, 0.5885, 0.8753], ["O", "6g", 0.2501, 0.5137, 0.3256]], "relaxed_in": "r²SCAN", "starting_structure": "a calculated one from the Materials Project"}, "values": {"host_band_gap_eV": 5.2, "stable_charges": [2, 0], "further_charges_may_be_stable": true, "transition_levels": [{"charges": "+2/0", "above_valence_band_eV": 2.83, "below_conduction_band_eV": 2.37}], "formation_energy_with_fermi_level_at_valence_band_top_eV": {"+2": -4.88, "+1": -1.7, "0": 0.77}, "formation_energy_with_fermi_level_in_mid_gap_eV": 0.32, "growth_for_these_energies": {"favours_the_defect": "most", "chemical_potentials_from_elements_at_0_K_eV": {"O": -2.81}, "in_equilibrium_with": ["elemental Ge", "solid BaGeO₃ from OQMD"]}, "opposite_growth": {"chemical_potentials_from_elements_at_0_K_eV": {"O": -1.1}, "in_equilibrium_with": ["O₂ gas at 1000 K and 1 bar"], "adds_to_formation_energy_eV": 1.71}, "capture_of_a_carrier": {"charge_before": 1, "captures": "electron", "zero_phonon_line_eV": 2.73, "relaxation_energy_eV": 1.6, "mean_phonon_energy_meV": 49, "huang_rhys_factor": 32.7, "classical_barrier_to_nonradiative_capture_eV": 0.2, "emission_peak_if_radiative_eV": 1.13, "emission_width_at_300_K_eV": 0.77}}, "ground_state": {"method": "r²SCAN", "program": "our DFT code", "energy_above_hull_meV_per_atom": 0, "magnetic_order": "none"}, "notes_on_the_results": {"notes": ["Charges from +2 to 0 were calculated, in a supercell of 84 atoms whose images lie 9.5 Å apart. There, at one mean-value k-point, away from Γ, VASP relaxed nine defect structures with PBEsol, and then, with r²SCAN, the best at each charge that the defect held. A relaxation stops, often at its first step in the second functional, once it is predicted to gain under 4 meV more in the first or 8 meV in the second, and that gain is counted. One that runs out of steps may have up to 50 meV left. The size correction (after Kumagai and Oba) uses a static permittivity of 9.8 to 12.0 by axis. Of three sites it is on the one that is lowest at a charge of +2, by 0.10 and 0.35 eV in PBEsol. Its other charges were started only there, and on another site its levels may differ. Of the nine sites that O has, only three were calculated.", "Aligned by the mean electrostatic potential, HSE06's valence-band top lies 0.82 eV below r²SCAN's, and its conduction-band bottom 0.34 eV above r²SCAN's, whose gap is 4.04 eV with the supercell's settings. Unless it is said below, a deep level stays put while those edges move, so its depth changes by that edge's shift.", "The level (+2/0) takes more than one electron at once (negative U), and there the charge +1 lies 0.36 eV higher.", "At a charge of +2, its 2 nearest Ge (at first 1.74 to 1.88 Å away) move about 0.15 Å outwards. At a charge of 0, its 2 nearest Ge (at first 1.74 to 1.88 Å away) move by up to 0.3 Å inwards.", "At a charge of +1 the defect can capture an electron from the conduction-band bottom, which frees 2.73 eV. The atoms then move, by 5.1 amu^½ Å in mass-weighted distance, and give 1.60 eV to phonons, so the emission peaks at 1.13 eV. Of that relaxation, 0.38 eV is the correction for the cell's size, mostly for the ions' polarisation beyond it. The motion and its forces are only those within the cell. By the forces that set off that motion, the phonons' mean energy is 49 meV, and so the Huang–Rhys factor is 33. That makes the band 0.66 eV wide at half its height in the cold, and 0.77 eV at 300 K. The two states' parabolas cross 0.20 eV up, which is the classical barrier to capture without light. Any error in HSE06's gap passes into these energies. This capture is at the level (+1/0), 2.47 eV above the valence-band top and 2.73 eV below the conduction-band bottom. That isn't among the levels above, since the state at a charge of +1 misses being stable by 0.36 eV where it comes nearest. In that state, with one unpaired electron and 57% of the atoms' spin on one Ge and one O, its 2 nearest Ge (at first 1.74 to 1.88 Å away) move about 0.05 Å outwards. Stiff modes rule the phonons' mean energy, so the Huang–Rhys factor is a lower bound. In our tests in GaN, this method's emission peaks were 0.15 to 0.9 eV too low.", "No run was made at a negative charge, since the search stops where PBEsol shows no level of the defect's own for more electrons, so such a state isn't ruled out.", "O₂ is taken as no richer than at 1000 K and 1 bar, and all else is at 0 K. With the Fermi level less than 2.44 eV above the valence-band top its energy is below zero, so it would form until it had pushed the Fermi level back.", "HSE06 often makes so wide a gap too narrow, by a few tenths of an eV or, in the widest, by over 2 eV, so levels may lie further from one edge or both than is given, and one just inside the true gap may be missed. The edges' error also passes into the formation energies of charged states, and of those with a shallow or localised carrier.", "The remaining notes are on the crystal's structure and ground state.", "The crystal's relaxation began in space group P3 with 42 atoms in the primitive cell, and ended within 0.03 Å of the higher symmetry of space group P321."]}, "run_times": {"this_property": ["Our DFT code, r²SCAN single point (42 atoms, 20 k-points): 30 s on 4 vCPUs (AMD EPYC).", "Our DFT code, r²SCAN single point (42 atoms, 81 k-points): 27 s on 16 vCPUs (AMD EPYC).", "Our DFT code, HSE06 single point with band energies (42 atoms, 16 k-points, bands at 2 k-points): 5.9 min on 16 vCPUs (AMD EPYC).", "Our DFT code, r²SCAN single point with band energies (42 atoms, 45 k-points, bands at 4 k-points): 21 s on 16 vCPUs (AMD EPYC).", "Our DFT code, r²SCAN DFPT Γ-point phonons, permittivity and Born charges with their ground state (42 atoms, 20 k-points, further k-points of its own for the field's response): 5.1 min on 16 vCPUs (AMD EPYC).", "pydefect, finite-size charge corrections, 9 runs: 2 to 3 s each on 4 vCPUs (AMD EPYC), summing to 25 s.", "Its runs, timed or not, include those on the perfect crystal, and any on an element, but not those behind its hull of competing phases."]}}